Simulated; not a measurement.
{"material": "amorphous SiO₂/largely crystalline HfO₂ with an oxide layer of 75% Be and 25% Tb", "family": "dipole layers between amorphous silica and largely crystalline hafnia", "design": {"dopant": "Be", "codopant": "Tb", "share": 25}, "added_cations_1e14_per_cm2": {"Be": 5.44, "Tb": 1.81}, "method": "Learned potentials made this structure. NEP89 quenched the two films, and PET-MAD relaxed them, and then, with every mass set to 25 u, melted the middle of the stack at 5000 K, held it at 3200 K for 4.5 ps, cooled it to 1400 K in 9 ps and then to 100 K, and relaxed it. r²SCAN in our DFT code at 500 eV (PAW, Γ point, dipole correction) then relaxed it for up to 12 steps, towards 0.12 eV/Å. Atoms tagged 0 stayed where the potentials put them, and those tagged 2 moved as one body. The undoped stacks' and crystalline oxides' values were calculated beforehand in our DFT code, with the same PAW files. A threshold shift is the vacuum step of a blank, which is the same stack with a layer of HfO₂, less this stack's. The learned potential is poor for open 4f shells, so it melted Y in place of Tb, and only the DFT relaxation tells the two apart. There Tb is trivalent, with its 4f electrons held in the core, so their levels are left out of the gap.", "check_against_measurements": "This method missed its check: for six elements, differences between mean shifts were 0.32 V off, where 0.25 was allowed and predicting no change gives 0.44. That supports a large change's direction, and not its size. The other quantities are unchecked. No measured shift was compared for Be. No measured shift was compared for Tb.", "limits": "There is no silicon channel, gate metal or fixed charge, and the layer was put at the interface by hand. The potentials have no explicit long-range electrostatics. PET-MAD's energies favour large dipoles more than r²SCAN's do, so it probably exaggerates differences between layers. The slab's free faces can set its gap. The melt's height is fixed by an assumed volume for each oxide, which the added thickness mostly repeats.", "note": "This is one small glass. Its step scatters from glass to glass by 0.6 to 1.2 V, depending on the layer, so only the mean of many is a prediction. A state's shares are as our DFT code divides it among the atoms, and another division would give other shares.", "caution": "Some of these results are doubtful; see the notes after them.", "zero_of_the_shifts": "The blank only adds HfO₂ to HfO₂, which should shift nothing, yet its vacuum step lies 0.26 ± 0.05 V from that of the stack with no layer, for an unknown cause. So the zero of these shifts is unsure by about that much, and those from the blank were mostly more negative than the measured ones. This layer's mean shift is negative from the blank and positive from the stack with no layer, so the calculation doesn't show which way it moves a threshold.", "threshold_shift_of_all_cells_V": {"mean": -0.131, "standard_error": 0.073, "cells": 128, "mean_from_the_stack_with_no_layer": 0.133}, "r2SCAN": {"vacuum_step_hafnia_less_silica_eV": -1.893, "slab_gap_eV": 4.103, "highest_filled_state_shares": {"Si": 0.02, "O": 0.95, "Hf": 0.0, "Be": 0.02, "Tb": 0.01}, "lowest_empty_state_shares": {"Si": 0.0, "O": 0.39, "Hf": 0.61, "Be": 0.0, "Tb": 0.0}, "threshold_shift_V": 0.052, "largest_force_left_eV_per_angstrom": 0.045, "dopants": {"Be": {"effective_coordination_number": 3.48, "oxygen_bond_angstrom": 1.615, "share_of_its_oxygens_on_Si": 0.53, "share_of_its_oxygens_on_Hf": 0.58}, "Tb": {"effective_coordination_number": 4.24, "oxygen_bond_angstrom": 2.187, "share_of_its_oxygens_on_Si": 0.75, "share_of_its_oxygens_on_Hf": 0.12}}, "Si_O_Si_bridges": 41, "oxygens_on_one_Si": 14, "O_O_bonds": 0}, "structure_from_the_learned_potentials": {"cell_angstrom": [10.5, 10.5, 28.0], "elements": "Si O O O O Si Si O O O Si O Si O O Si Si O Si Si O O O O O O O Si O O Si O O O O O O O Si O Si Si O O Si O Si O O O O Si O O O O Si O O O Si O O Si O O Si O O Si Si Si O O O O Hf O O Hf Hf O O O O O Hf O O O O O Hf O O O Hf O O O O O O Hf O O Hf Hf Hf O O O O O Hf O O Hf Hf Hf O O Hf O O Hf O O O O Hf Hf O O Hf O Hf O Hf Hf O Hf Hf O O O Be Tb O Be O Be O O O Be O Be Be O Tb", "tags": "11111010010010001101010101001101001111001001101010010010000111100101101111211121121112111212112221221111212212122111111222222121212211222212222211111111111111111", "positions_angstrom": [[9.205, 3.368, 12.18], [9.176, 7.774, 13.546], [1.983, 6.161, 12.131], [10.383, 9.016, 11.559], [10.307, 4.542, 12.018], [1.683, 9.349, 5.828], [9.048, 7.158, 9.379], [3.358, 4.165, 8.424], [4.925, 0.256, 5.586], [8.531, 8.689, 9.516], [9.61, 0.079, 6.013], [5.833, 0.377, 8.053], [4.898, 2.207, 10.766], [0.012, 7.313, 8.705], [5.95, 8.423, 5.257], [5.747, 9.278, 8.323], [7.706, 2.073, 9.823], [5.38, 6.619, 14.75], [7.364, 8.308, 6.101], [7.374, 3.354, 14.455], [2.105, 6.207, 7.672], [2.774, 7.43, 14.646], [8.967, 1.576, 5.835], [9.873, 2.145, 13.007], [4.511, 8.769, 7.377], [5.931, 9.068, 9.903], [7.072, 8.589, 7.684], [4.584, 9.181, 5.783], [1.906, 0.015, 12.238], [4.658, 3.382, 11.834], [1.116, 0.447, 8.134], [6.199, 2.625, 9.874], [8.209, 4.13, 6.525], [3.106, 8.949, 5.105], [10.408, 8.664, 15.495], [4.206, 7.466, 12.416], [7.788, 0.542, 10.331], [5.19, 0.815, 11.546], [8.014, 2.541, 6.757], [8.266, 6.064, 8.425], [9.127, 8.091, 11.967], [0.682, 6.831, 7.3], [0.907, 7.991, 6.222], [2.327, 8.413, 10.759], [7.436, 9.494, 10.407], [1.533, 2.036, 8.118], [8.998, 8.975, 14.66], [8.243, 2.182, 8.329], [1.511, 4.857, 10.002], [2.145, 10.183, 7.14], [6.48, 2.259, 6.349], [1.306, 9.628, 11.057], [10.131, 0.107, 7.57], [10.202, 5.732, 6.644], [7.885, 3.852, 13.01], [7.892, 6.78, 5.932], [8.597, 5.654, 6.875], [3.987, 2.076, 7.159], [8.492, 9.428, 5.693], [9.089, 6.778, 10.977], [4.27, 7.588, 14.035], [3.616, 6.381, 9.977], [8.726, 2.944, 10.714], [5.31, 1.259, 6.79], [0.48, 10.253, 5.134], [3.613, 1.974, 9.767], [3.064, 2.584, 8.357], [1.14, 10.432, 9.661], [7.694, 8.923, 11.898], [2.675, 5.5, 8.992], [3.054, 7.112, 11.333], [1.357, 4.742, 11.627], [3.673, 0.154, 19.245], [7.219, 0.212, 19.243], [1.97, 9.371, 21.081], [7.646, 8.667, 15.543], [0.202, 9.768, 17.228], [8.865, 5.726, 17.104], [8.968, 9.371, 21.079], [7.292, 9.247, 17.65], [2.152, 6.754, 18.789], [3.72, 9.045, 22.894], [4.69, 2.295, 16.77], [2.127, 3.541, 12.453], [0.181, 0.56, 19.116], [1.966, 1.398, 20.879], [0.06, 3.431, 16.26], [3.745, 2.718, 19.004], [3.726, 5.443, 19.198], [5.469, 4.12, 21.079], [9.381, 3.233, 17.891], [8.97, 4.123, 21.083], [5.498, 6.748, 18.678], [1.959, 0.172, 17.245], [3.719, 1.352, 22.834], [0.218, 6.604, 22.844], [3.721, 10.484, 21.363], [2.39, 5.755, 17.026], [7.219, 6.603, 22.839], [1.97, 4.123, 21.078], [0.296, 5.869, 19.237], [7.136, 7.909, 19.147], [3.838, 8.031, 18.688], [5.338, 1.466, 18.569], [0.222, 3.793, 22.893], [1.261, 7.977, 17.463], [5.469, 7.899, 22.47], [0.218, 10.486, 21.364], [7.486, 4.344, 17.402], [7.218, 3.793, 22.895], [5.49, 5.156, 17.318], [0.218, 9.047, 22.893], [8.967, 1.399, 20.883], [4.172, 4.235, 15.343], [3.642, 4.062, 17.39], [7.279, 5.384, 19.186], [6.872, 4.57, 15.401], [8.768, 1.509, 18.759], [8.973, 6.728, 18.808], [8.968, 7.899, 22.47], [8.97, 6.65, 20.885], [3.72, 6.603, 22.842], [5.468, 2.648, 22.469], [5.467, 1.398, 20.883], [0.219, 1.353, 22.836], [2.101, 1.466, 18.706], [7.217, 9.044, 22.894], [5.397, 10.177, 17.56], [5.467, 6.646, 20.886], [0.373, 1.677, 15.344], [8.969, 2.648, 22.469], [1.968, 7.9, 22.473], [1.722, 3.072, 17.414], [8.649, 2.764, 15.295], [0.22, 5.238, 21.37], [5.47, 9.37, 21.077], [3.72, 5.237, 21.368], [7.22, 1.352, 22.84], [1.253, 6.842, 15.698], [7.22, 5.235, 21.368], [1.968, 6.65, 20.888], [1.969, 2.648, 22.465], [7.22, 10.486, 21.366], [3.719, 3.794, 22.893], [6.167, 2.276, 14.458], [5.965, 7.76, 16.991], [4.174, 9.493, 18.292], [1.504, 1.627, 13.458], [9.314, 8.554, 18.149], [9.446, 1.479, 14.49], [8.842, 0.303, 17.166], [4.638, 2.718, 15.198], [0.493, 5.067, 15.249], [3.665, 2.017, 14.004], [5.046, 8.968, 14.471], [5.386, 5.227, 15.501], [7.001, 2.626, 18.422], [3.624, 3.223, 12.875], [6.138, 7.945, 15.444], [8.971, 0.008, 14.229], [5.278, 0.483, 13.551]]}, "structure_after_r2SCAN": {"cell_angstrom": [10.5, 10.5, 28.0], "elements": "Si O O O O Si Si O O O Si O Si O O Si Si O Si Si O O O O O O O Si O O Si O O O O O O O Si O Si Si O O Si O Si O O O O Si O O O O Si O O O Si O O Si O O Si O O Si Si Si O O O O Hf O O Hf Hf O O O O O Hf O O O O O Hf O O O Hf O O O O O O Hf O O Hf Hf Hf O O O O O Hf O O Hf Hf Hf O O Hf O O Hf O O O O Hf Hf O O Hf O Hf O Hf Hf O Hf Hf O O O Be Tb O Be O Be O O O Be O Be Be O Tb", "tags": "11111010010010001101010101001101001111001001101010010010000111100101101111211121121112111212112221221111212212122111111222222121212211222212222211111111111111111", "positions_angstrom": [[9.216, 3.429, 12.191], [9.149, 7.875, 13.575], [1.987, 6.181, 12.137], [10.377, 9.046, 11.578], [10.294, 4.611, 11.985], [1.683, 9.349, 5.828], [9.049, 7.156, 9.387], [3.358, 4.165, 8.424], [4.925, 0.256, 5.586], [8.526, 8.685, 9.522], [9.61, 0.079, 6.013], [5.833, 0.377, 8.053], [4.895, 2.26, 10.763], [0.012, 7.313, 8.705], [5.95, 8.423, 5.257], [5.747, 9.278, 8.323], [7.709, 2.076, 9.826], [5.374, 6.847, 14.785], [7.364, 8.308, 6.101], [7.404, 3.54, 14.49], [2.105, 6.207, 7.672], [2.719, 7.612, 14.64], [8.967, 1.576, 5.835], [9.953, 2.271, 13.066], [4.511, 8.769, 7.377], [5.918, 9.065, 9.904], [7.072, 8.589, 7.684], [4.584, 9.181, 5.783], [1.892, 0.053, 12.238], [4.625, 3.452, 11.804], [1.116, 0.447, 8.134], [6.213, 2.656, 9.889], [8.209, 4.13, 6.525], [3.106, 8.949, 5.105], [10.347, 8.959, 15.44], [4.192, 7.509, 12.428], [7.764, 0.542, 10.322], [5.186, 0.89, 11.583], [8.014, 2.541, 6.757], [8.266, 6.064, 8.425], [9.119, 8.119, 11.973], [0.682, 6.831, 7.3], [0.907, 7.991, 6.222], [2.318, 8.433, 10.771], [7.423, 9.491, 10.4], [1.533, 2.036, 8.118], [8.922, 9.147, 14.607], [8.243, 2.182, 8.329], [1.511, 4.864, 10.001], [2.145, 10.183, 7.14], [6.48, 2.259, 6.349], [1.299, 9.648, 11.06], [10.131, 0.107, 7.57], [10.202, 5.732, 6.644], [7.894, 3.947, 13.005], [7.892, 6.78, 5.932], [8.597, 5.654, 6.875], [3.987, 2.076, 7.159], [8.492, 9.428, 5.693], [9.098, 6.798, 10.993], [4.226, 7.747, 14.035], [3.607, 6.39, 9.986], [8.734, 2.904, 10.757], [5.31, 1.259, 6.79], [0.48, 10.253, 5.134], [3.621, 1.987, 9.767], [3.064, 2.584, 8.357], [1.136, 10.44, 9.662], [7.679, 8.931, 11.891], [2.675, 5.5, 8.992], [3.052, 7.136, 11.337], [1.353, 4.774, 11.623], [3.701, 0.582, 19.274], [7.194, 0.64, 19.236], [1.955, 9.839, 21.083], [7.584, 8.899, 15.52], [0.189, 10.203, 17.076], [8.789, 6.25, 17.118], [8.954, 9.839, 21.081], [7.237, 9.654, 17.61], [2.122, 7.17, 18.757], [3.705, 9.513, 22.895], [4.657, 2.61, 16.81], [2.099, 3.57, 12.465], [0.164, 1.046, 19.045], [1.951, 1.867, 20.881], [0.047, 3.54, 16.18], [3.72, 3.142, 19.012], [3.716, 5.877, 19.192], [5.454, 4.588, 21.081], [9.358, 3.63, 17.767], [8.955, 4.591, 21.085], [5.45, 7.165, 18.667], [2.056, 0.369, 17.348], [3.704, 1.82, 22.836], [0.203, 7.072, 22.846], [3.706, 10.952, 21.365], [2.332, 6.071, 17.043], [7.205, 7.071, 22.841], [1.956, 4.591, 21.08], [0.262, 6.314, 19.259], [7.109, 8.355, 19.117], [3.775, 8.465, 18.663], [5.34, 1.87, 18.589], [0.207, 4.261, 22.894], [1.192, 8.309, 17.385], [5.454, 8.367, 22.471], [0.203, 10.954, 21.366], [7.498, 4.796, 17.456], [7.203, 4.261, 22.896], [5.476, 5.525, 17.298], [0.204, 9.515, 22.894], [8.952, 1.867, 20.884], [4.192, 4.489, 15.339], [3.625, 4.42, 17.38], [7.254, 5.842, 19.206], [6.94, 4.785, 15.428], [8.733, 1.903, 18.727], [8.967, 7.23, 18.807], [8.954, 8.367, 22.472], [8.956, 7.118, 20.887], [3.706, 7.071, 22.843], [5.454, 3.116, 22.471], [5.452, 1.866, 20.885], [0.204, 1.821, 22.838], [2.111, 1.817, 18.694], [7.202, 9.512, 22.896], [5.362, 10.579, 17.554], [5.452, 7.114, 20.888], [0.323, 1.56, 15.447], [8.954, 3.116, 22.47], [1.953, 8.368, 22.475], [1.732, 3.312, 17.304], [8.703, 2.885, 15.226], [0.205, 5.706, 21.372], [5.455, 9.838, 21.079], [3.705, 5.705, 21.37], [7.205, 1.82, 22.842], [1.167, 7.079, 15.696], [7.205, 5.703, 21.369], [1.953, 7.118, 20.89], [1.954, 3.116, 22.467], [7.206, 10.954, 21.368], [3.704, 4.262, 22.895], [6.159, 2.515, 14.538], [5.875, 8.15, 16.99], [4.052, 9.936, 18.219], [1.547, 1.628, 13.519], [9.312, 9.039, 18.11], [9.418, 1.561, 14.476], [8.755, 0.72, 17.129], [4.641, 2.959, 15.229], [0.43, 5.248, 15.32], [3.691, 2.178, 14.046], [4.964, 9.159, 14.446], [5.42, 5.463, 15.524], [6.998, 3.068, 18.458], [3.604, 3.307, 12.859], [6.069, 8.216, 15.447], [8.812, 0.166, 14.12], [5.374, 0.669, 13.605]]}, "notes_on_the_results": {"known_limit": "Where our DFT code holds a lanthanide's 4f shell in the core, it uses pslibrary's PAW files with an added f projector. That projector was set by agreement with VASP, so a repeat in VASP isn't wholly independent. "}, "run_times": ["melt and quench of 2 cells with the learned potential PET-MAD, 64 runs (161 atoms): 2,638 to 6,477 s each on 4 vCPUs (AMD EPYC, Intel Xeon).", "r²SCAN relaxation in our DFT code, 128 runs (161 atoms): 132 to 972 s each on 16 vCPUs (AMD EPYC, Intel Xeon).", "HSE06 single point in our DFT code, 4 runs (161 atoms): 801 to 875 s each on 16 vCPUs (AMD EPYC, Intel Xeon)."]}